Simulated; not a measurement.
{"formula": "Li4Pt3O8", "space_group": "R-3m", "property": "Bader charges", "method": {"name": "r²SCAN, with Bader's analysis of the density", "program": "our DFT code", "known_error": "In our tests on over 100 crystals, our DFT code's and VASP's mean charges of an element differed by 0.01 e in the median, and by about 0.3 e at most, in perchlorates, where our DFT code's match a calculation with all the electrons."}, "notes": ["Sites are numbered by element in the order of the structure's list, and are given only where an element's atoms differ by 0.05 e or more.", "A Bader charge is not an oxidation state: in a salt it's usually smaller, and in an alloy it also counts how the atoms share the space.", "Our own script averages the atoms' charges, and gives any maximum of the density on a bond between two like atoms of a non-metal or metalloid to those atoms.", "The values leave out spin–orbit coupling.", "The remaining notes are on the crystal's structure and ground state.", "In our tests on compounds of Rh, Ir, Pd, Pt or Au with oxygen or a halogen, the gap in r²SCAN was typically 30 to 50% narrower than HSE06's, which may itself be too wide."], "structure": {"cell": {"a": 6.027, "c": 15.127}, "sites": [["Li", "3a", 0, 0, 0], ["Li", "3b", 0, 0, 0.5], ["Li", "6c", 0, 0, 0.3591], ["Pt", "9d", 0.5, 0, 0.5], ["O", "6c", 0, 0, 0.2328], ["O", "18h", 0.1611, 0.8389, 0.0938]], "relaxed_in": "r²SCAN", "starting_structure": "a calculated one from the Alexandria database"}, "values": {"mean_charges_e": {"Li": 0.9, "Pt": 1.58, "O": -1.04}, "charges_of_unlike_sites_e": {"O1": -0.93, "O2": -1.08}, "mean_basin_volumes_Å3": {"Li": 3.2, "Pt": 12.6, "O": 13.5}}, "ground_state": {"method": "r²SCAN", "program": "our DFT code", "energy_above_hull_meV_per_atom": 40, "magnetic_order": "none"}, "run_times": {"this_property": ["Our DFT code, r²SCAN single point with Bader charges (15 atoms, 6×6×6 k-mesh): 19 s on 4 vCPUs (Intel Xeon)."]}}